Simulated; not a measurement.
{"formula": "Na2AsS3", "space_group": "C2/m", "property": "spin–orbit splittings at the band edges", "method": {"name": "r²SCAN with spin–orbit coupling", "program": "dft", "known_error": "In our tests on 11 semiconductors with no atom heavier than tellurium, r²SCAN's split-off energies were typically 5% under the measured ones (in Carrier and Wei, arXiv:cond-mat/0403409), while its gaps are usually too narrow, and its spin splittings have had only one test against measurement (Sakano et al., arXiv:1205.3005)."}, "notes": ["The bands, and so the gap, were made self-consistent with spin–orbit coupling, with no atom moved.", "The crystal has an inversion, which with time reversal keeps every level twofold, so no band's spins are split.", "Coordinates of k are in the reciprocal axes of the conventional cell.", "The remaining notes are on the crystal's structure and ground state.", "The gap in r²SCAN is typically 20 to 30% too narrow, by our tests."], "values": {"r²SCAN_gap_without_the_coupling_eV": 2.31, "r²SCAN_gap_with_the_coupling_eV": 2.31, "valence_top_at": "zone-boundary point k = (0, 1, 0)", "conduction_bottom_at": "zone-boundary point k = (0, 0, 0.5)", "valence_spin_splitting_meV": 0, "valence_spin_splitting_coefficient_α_eV_Å": 0, "conduction_spin_splitting_meV": 0, "conduction_spin_splitting_coefficient_α_eV_Å": 0}, "structure": {"cell": {"a": 6.803, "b": 11.418, "c": 7.703, "beta": 106.31}, "sites": [["Na", "4g", 0, 0.1625, 0], ["Na", "4h", 0, 0.3146, 0.5], ["As", "4i", 0.4427, 0, 0.8321], ["S", "4i", 0.2834, 0, 0.2562], ["S", "8j", 0.2307, 0.3409, 0.2369]], "relaxed_in": "r²SCAN", "starting_structure": "a calculated one, made by putting other elements into a structure from the Materials Project or the Crystallography Open Database and relaxing it with the learned potential PET-OMat"}, "ground_state": {"method": "r²SCAN", "program": "dft", "energy_above_hull_meV_per_atom": 11, "magnetic_order": "none"}, "notes_on_the_results": {"notes": ["Without the coupling, neither edge is a threefold level that lies clear of the other bands, so no split-off energy is given."]}, "run_times": {"this_property": ["r²SCAN+SOC single point with band energies (12 atoms, 32 k-points, with a search for the band edges over many further k-points): 21 s on 16 vCPUs (Intel Xeon)."]}}